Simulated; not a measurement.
{"subject": "A step of wet etching: the Si–N bond of SiF₂–NH in the ring SiF₂NH(SiH₂NH), attacked in water by water, helped by H₃PO₄, with 3 further water molecules", "context": "The cluster is a free molecule that stands for one site of silicon nitride, with no lattice to hold it. The etchant is met in hot phosphoric acid. Clusters and etchants are crossed systematically, so this needn't be a workable etch, and one step's rate isn't a film's etch rate.", "cluster_smiles": "F[Si:1]1(F)N[SiH2][NH:2]1", "etchant_smiles": "[OH2:3].OP(O)(O)=O", "numbered_atoms": "1 is the centre, 2 leaves it, and 3 or an atom like it attacks. Protons on N, O, S and halogens are free to move, so the names are of the starting forms.", "total_charge": 0, "method": {"search": "A learned potential (OrbMol-v2), with a correction for the solvent that we fitted to DFT, searched at random for the complexes, intermediates and saddles, with protons passing directly or by way of the other molecules. It kept only paths on which the named etchant breaks the named bond, though a water may bind the centre too, and which leave the cluster's other bonds whole. So an attack by another of the molecules, on another bond or on a capping group may be faster. Most of that search ran on a quicker network that we taught to copy the potential, which then refined the lowest. All structures are closed shells, so no path by way of radicals, or of the solid's own electrons and holes, was searched.", "structures_and_vibrations": "B3LYP-D4 in PySCF, in a C-PCM continuum of water with SMD's radii (but at least 2 Å for metals), then converged the lowest candidates, followed each saddle downhill to both its ends by relaxations in short steps, and gave the vibrations, by differences of its forces. Its basis is def2-SVP on H to F, and def2-TZVP on heavier atoms without the main groups' f functions, with diffuse functions on N, chalcogens and halogens. Every structure, vibration and energy here is from DFT or beyond. ", "energies": "Final energies are single points by PySCF, in the def2-TZVPD basis with density fitting, in SMD's continuum of water at 25 °C, with SMD18's radii for Br and I and at least 2 Å for each metal. Elements past Kr have def2's scalar-relativistic core potentials, and there is no other relativity, no spin–orbit coupling and no counterpoise correction. The second continuum is C-PCM, with 1.2 times the van der Waals radii (1.32 Å for H, and at least 2.4 Å for metals) and no surface tensions. The values in a vacuum are on the same structures. There most ions with two or more negative charges don't bind their last electrons, which only the basis holds in. CCSD(T) is a composite estimate of its basis limit in a vacuum, with ωB97M-V's solvation energy added: Hartree–Fock in quadruple zeta, MP2's correlation extrapolated from triple and quadruple zeta (both by PySCF), and Psi4's DLPNO-CCSD(T) less its local MP2 in triple zeta, with its normal cut-offs, but for a tight one on pairs and looser ones on triples. The bases are jun-cc-pV(n+d)Z for H, B to F and Al to Cl, cc-pwCVnZ for the d block, and aug-cc-pwCVnZ less its highest diffuse shell for the heavier p block, with core potentials from Cu on. The d block's outer cores and the heavier p block's d shells are correlated, and other cores are frozen. On 14 small reactions of ours, the local approximation was 0.014 eV (0.6% of their mean size) from canonical CCSD(T) on average, and at most 0.04 eV (3%), and bound every complex a little too weakly.", "charges_and_bond_orders": "Charges, Wiberg's bond orders (both in intrinsic atomic orbitals) and frontier levels are ωB97M-V's in SMD. Atoms are numbered by their lines in that point's own structure, and angles are in degrees.", "free_energies": "A free energy adds to each method's energy the zero-point and thermal terms of a rigid rotor and harmonic oscillator, with Grimme's free-rotor entropy for soft modes, at 1 mol/L. Each state is the lowest arrangement that was found for it, with no symmetry number or entropy of conformers, so values are for one bond. Changes of conformer and of hydrogen bonds, the moves of protons away from an intermediate's centre or within the reactants' and products' complexes, and a metal's uptake of water are all taken to be fast.", "barriers_and_rates": "The barrier is the largest rise in free energy along the path, from the separate reactants, their complex, or any intermediate that is reached before that rise's top. B3LYP-D4, with estimated thermal terms, judges which minima off the path are so reached. But where such a minimum seemed deep enough to raise the barrier, and its way in lay within about 30 kJ/mol of that top, ωB97M-V at 25 °C settles it for all methods. Every method's barrier is along the path that is lowest by ωB97M-V, which needn't be its own lowest. Rates are Eyring's, with no tunnelling or recrossing. The continuum is that of pure water at 25 °C at every temperature, which is a rough stand-in for a hot or concentrated bath, and its own entropy is counted in the energy. Bringing molecules together costs a gas's entropy here, so a barrier from the separate reactants probably grows too fast with temperature, by roughly 15 kJ/mol in 100 K, and these rates give no reliable activation energy."}, "known_errors": "These calculations missed their check against measurements, in every method. On 31 measured rates of molecules in water, ωB97M-V's barriers are 13 kJ/mol (17%) off on average, which is over a hundredfold in rate. It orders 49 of 53 clearly different pairs of molecules' rates rightly, but its differences are about as far off as the measured ones are large. Against 19 etch rates of Si, Ge and their compounds, each taken as one site's barrier, it's 27 kJ/mol (30%) off, and orders only 16 of 21 clear pairs rightly, so it doesn't predict selectivities. Its 22 activation energies are 30 kJ/mol (51%) too low on average. No molecule tested an oxidation, fluoride's attack on Si, or any bond of Si or Ge but Si–O, and nothing tested HfO₂, ZrO₂, a low-k film or any III–V compound but AlN. For Si–N bonds, ωB97M-V's barriers are 38 kJ/mol (40%) too low on average against six etch rates of silicon nitride, and they wrongly make it faster than silica in dilute HF. Water's own path also runs in such a bath, so a barrier above water's doesn't mean that this etchant slows the step. In our own tests, three new searches in place of the one, with an earlier and less thorough way of following them up, moved 102 barriers by 4 kJ/mol (6%) on average, 13 of them by over 10, and by at most 26. Converging and vibrating the structures again in a triple-zeta basis on every atom moved 21 smaller cases' barriers by 1.2 kJ/mol (1.4%) on average, and by at most 4. The forces leave out the grid's response. Adding it, on a finer grid, moved 34 structures' free energies by 0.3 kJ/mol on average (0.4% of a typical barrier), and by at most 3.", "separate_reactants": {"about": "The zero of every level is the cluster alone at 1 mol/L, and the etchant together with its waters at 1 mol/L, each in the continuum.", "cluster": {"centre": "Si2", "centre's_charge": 1.96, "centre's_neighbours": [{"atoms": "Si2–N6", "group": "NH(Si), which leaves", "length_ang": 1.693, "bond_order": 0.81, "charge": -1.22, "hydrogen_bonds_accepted": 0}, {"atoms": "Si2–F1", "group": "F", "length_ang": 1.607, "bond_order": 0.64, "charge": -0.57, "hydrogen_bonds_accepted": 0, "angle_from_the_leaving_atom": 117}, {"atoms": "Si2–F3", "group": "F", "length_ang": 1.607, "bond_order": 0.64, "charge": -0.57, "hydrogen_bonds_accepted": 0, "angle_from_the_leaving_atom": 117}, {"atoms": "Si2–N4", "group": "NH(Si)", "length_ang": 1.693, "bond_order": 0.81, "charge": -1.22, "hydrogen_bonds_accepted": 0, "angle_from_the_leaving_atom": 89}], "highest_filled_eV": -9.941, "lowest_empty_eV": 0.866}, "etchant_with_its_waters": {"molecules": "H₃PO₄ + 4 H₂O", "highest_filled_eV": -11.133}}, "mechanism": "associative: the centre takes a new group, and the bond breaks afterwards", "lowest_path_found": [{"point": "the reactants' complex", "molecules": "Si₂H₄N₂F₂ + H₃PO₄ + 4 H₂O", "free_energy_at_25_C_kJ_per_mol": {"ωB97M-V": 24.1, "PBE0-D3(BJ)": 20.1, "r²SCAN-D4": 17.0, "LC-ωPBE-D3(BJ)": 23.4, "ωB97M-V in C-PCM": 28.1}, "energy_without_thermal_terms_by_ωB97M-V_kJ_per_mol": -34.0, "centre": "Si2", "centre's_charge": 1.94, "centre's_neighbours": [{"atoms": "Si2–N6", "group": "NH(Si), which leaves", "length_ang": 1.697, "bond_order": 0.81, "charge": -1.21, "hydrogen_bonds_accepted": 0}, {"atoms": "Si2–F1", "group": "F", "length_ang": 1.602, "bond_order": 0.65, "charge": -0.57, "hydrogen_bonds_accepted": 0, "angle_from_the_leaving_atom": 115}, {"atoms": "Si2–F3", "group": "F", "length_ang": 1.601, "bond_order": 0.64, "charge": -0.57, "hydrogen_bonds_accepted": 0, "angle_from_the_leaving_atom": 116}, {"atoms": "Si2–N4", "group": "NH(Si)", "length_ang": 1.711, "bond_order": 0.78, "charge": -1.19, "hydrogen_bonds_accepted": 1, "angle_from_the_leaving_atom": 89}]}, {"point": "saddle 1", "what": "Between the two ends of its descents, Si2–O8 forms.", "unstable_mode_per_cm": "72i", "that_mode_mostly_changes": ["Si2–O8"], "free_energy_at_25_C_kJ_per_mol": {"ωB97M-V": 29.0, "PBE0-D3(BJ)": 28.8, "r²SCAN-D4": 23.5, "LC-ωPBE-D3(BJ)": 30.6, "ωB97M-V in C-PCM": 31.6}, "energy_without_thermal_terms_by_ωB97M-V_kJ_per_mol": -33.4, "centre": "Si2", "centre's_charge": 1.9, "centre's_neighbours": [{"atoms": "Si2–N6", "group": "NH(Si), which leaves", "length_ang": 1.732, "bond_order": 0.75, "charge": -1.21, "hydrogen_bonds_accepted": 0}, {"atoms": "Si2–F1", "group": "F", "length_ang": 1.612, "bond_order": 0.62, "charge": -0.58, "hydrogen_bonds_accepted": 0, "angle_from_the_leaving_atom": 107}, {"atoms": "Si2–F3", "group": "F", "length_ang": 1.611, "bond_order": 0.63, "charge": -0.58, "hydrogen_bonds_accepted": 0, "angle_from_the_leaving_atom": 107}, {"atoms": "Si2–N4", "group": "NH(Si)", "length_ang": 1.725, "bond_order": 0.77, "charge": -1.18, "hydrogen_bonds_accepted": 1, "angle_from_the_leaving_atom": 87}, {"atoms": "Si2–O8", "group": "O(P)", "length_ang": 2.368, "bond_order": 0.19, "charge": -0.99, "hydrogen_bonds_accepted": 1, "angle_from_the_leaving_atom": 170}]}, {"point": "intermediate 1", "what": "an adduct", "molecules": "Si₂H₇PN₂O₄F₂ + 4 H₂O", "free_energy_at_25_C_kJ_per_mol": {"ωB97M-V": 20.7, "PBE0-D3(BJ)": 16.7, "r²SCAN-D4": 12.0, "LC-ωPBE-D3(BJ)": 18.3, "ωB97M-V in C-PCM": 20.7}, "energy_without_thermal_terms_by_ωB97M-V_kJ_per_mol": -40.9, "centre": "Si2", "centre's_charge": 1.87, "centre's_neighbours": [{"atoms": "Si2–N6", "group": "NH(Si), which leaves", "length_ang": 1.787, "bond_order": 0.68, "charge": -1.21, "hydrogen_bonds_accepted": 0}, {"atoms": "Si2–F1", "group": "F", "length_ang": 1.659, "bond_order": 0.55, "charge": -0.58, "hydrogen_bonds_accepted": 1, "angle_from_the_leaving_atom": 97}, {"atoms": "Si2–F3", "group": "F", "length_ang": 1.642, "bond_order": 0.58, "charge": -0.6, "hydrogen_bonds_accepted": 0, "angle_from_the_leaving_atom": 98}, {"atoms": "Si2–N4", "group": "NH(Si)", "length_ang": 1.762, "bond_order": 0.73, "charge": -1.19, "hydrogen_bonds_accepted": 1, "angle_from_the_leaving_atom": 83}, {"atoms": "Si2–O8", "group": "O(P)", "length_ang": 1.857, "bond_order": 0.45, "charge": -0.96, "hydrogen_bonds_accepted": 0, "angle_from_the_leaving_atom": 174}]}, {"point": "saddle 2", "what": "Between the two ends of its descents, H22 moves from O13 to O7, H23 moves from O7 to O14 and H27 moves from O14 to N4.", "unstable_mode_per_cm": "615i", "that_mode_mostly_changes": ["O13–H22", "O7–H22"], "free_energy_at_25_C_kJ_per_mol": {"ωB97M-V": 36.6, "PBE0-D3(BJ)": 23.1, "r²SCAN-D4": 17.0, "LC-ωPBE-D3(BJ)": 27.9, "ωB97M-V in C-PCM": 50.0}, "energy_without_thermal_terms_by_ωB97M-V_kJ_per_mol": -25.7, "centre": "Si2", "centre's_charge": 1.88, "centre's_neighbours": [{"atoms": "Si2–N6", "group": "NH(Si), which leaves", "length_ang": 1.771, "bond_order": 0.7, "charge": -1.18, "hydrogen_bonds_accepted": 1}, {"atoms": "Si2–F1", "group": "F", "length_ang": 1.653, "bond_order": 0.58, "charge": -0.6, "hydrogen_bonds_accepted": 0, "angle_from_the_leaving_atom": 131}, {"atoms": "Si2–F3", "group": "F", "length_ang": 1.703, "bond_order": 0.51, "charge": -0.64, "hydrogen_bonds_accepted": 0, "angle_from_the_leaving_atom": 92}, {"atoms": "Si2–N4", "group": "NH(Si)", "length_ang": 1.856, "bond_order": 0.58, "charge": -1.18, "hydrogen_bonds_accepted": 1, "angle_from_the_leaving_atom": 82}, {"atoms": "Si2–O8", "group": "O(P)", "length_ang": 1.705, "bond_order": 0.59, "charge": -0.98, "hydrogen_bonds_accepted": 0, "angle_from_the_leaving_atom": 118}], "other_changing_bonds": [{"atoms": "O7–H22", "length_ang": 1.195, "bond_order": 0.43}, {"atoms": "O7–H23", "length_ang": 1.06, "bond_order": 0.59}, {"atoms": "O13–H22", "length_ang": 1.221, "bond_order": 0.41}, {"atoms": "O14–H23", "length_ang": 1.436, "bond_order": 0.24}, {"atoms": "O14–H27", "length_ang": 1.024, "bond_order": 0.68}]}, {"point": "intermediate 2", "what": "an adduct", "molecules": "Si₂H₇PN₂O₄F₂ + 4 H₂O", "free_energy_at_25_C_kJ_per_mol": {"ωB97M-V": -63.8, "PBE0-D3(BJ)": -66.2, "r²SCAN-D4": -69.1, "LC-ωPBE-D3(BJ)": -69.5, "ωB97M-V in C-PCM": -60.7}, "energy_without_thermal_terms_by_ωB97M-V_kJ_per_mol": -126.6, "centre": "Si2", "centre's_charge": 1.92, "centre's_neighbours": [{"atoms": "Si2–N6", "group": "NH(Si), which leaves", "length_ang": 1.717, "bond_order": 0.79, "charge": -1.19, "hydrogen_bonds_accepted": 0}, {"atoms": "Si2–F1", "group": "F", "length_ang": 1.626, "bond_order": 0.61, "charge": -0.59, "hydrogen_bonds_accepted": 0, "angle_from_the_leaving_atom": 125}, {"atoms": "Si2–F3", "group": "F", "length_ang": 1.684, "bond_order": 0.52, "charge": -0.6, "hydrogen_bonds_accepted": 1, "angle_from_the_leaving_atom": 95}, {"atoms": "Si2–N4", "group": "NH₂(Si)", "length_ang": 2.061, "bond_order": 0.39, "charge": -0.97, "hydrogen_bonds_accepted": 0, "angle_from_the_leaving_atom": 79}, {"atoms": "Si2–O8", "group": "O(P)", "length_ang": 1.664, "bond_order": 0.64, "charge": -0.97, "hydrogen_bonds_accepted": 0, "angle_from_the_leaving_atom": 123}]}, {"point": "saddle 3", "what": "Between the two ends of its descents, Si2–O13 forms.", "unstable_mode_per_cm": "97i", "that_mode_mostly_changes": ["Si2–O13"], "free_energy_at_25_C_kJ_per_mol": {"ωB97M-V": -29.4, "PBE0-D3(BJ)": -22.6, "r²SCAN-D4": -30.9, "LC-ωPBE-D3(BJ)": -29.9, "ωB97M-V in C-PCM": -26.3}, "energy_without_thermal_terms_by_ωB97M-V_kJ_per_mol": -95.7, "centre": "Si2", "centre's_charge": 1.89, "centre's_neighbours": [{"atoms": "Si2–N6", "group": "NH(Si), which leaves", "length_ang": 1.744, "bond_order": 0.75, "charge": -1.18, "hydrogen_bonds_accepted": 0}, {"atoms": "Si2–F1", "group": "F", "length_ang": 1.652, "bond_order": 0.55, "charge": -0.59, "hydrogen_bonds_accepted": 1, "angle_from_the_leaving_atom": 106}, {"atoms": "Si2–F3", "group": "F", "length_ang": 1.674, "bond_order": 0.54, "charge": -0.59, "hydrogen_bonds_accepted": 1, "angle_from_the_leaving_atom": 94}, {"atoms": "Si2–N4", "group": "NH₂(Si)", "length_ang": 1.983, "bond_order": 0.43, "charge": -0.95, "hydrogen_bonds_accepted": 0, "angle_from_the_leaving_atom": 80}, {"atoms": "Si2–O12", "group": "O(P)", "length_ang": 1.697, "bond_order": 0.61, "charge": -0.97, "hydrogen_bonds_accepted": 0, "angle_from_the_leaving_atom": 154}, {"atoms": "Si2–O13", "group": "OH₂", "length_ang": 2.659, "bond_order": 0.1, "charge": -0.78, "hydrogen_bonds_accepted": 0, "angle_from_the_leaving_atom": 80}]}, {"point": "intermediate 3", "what": "an adduct", "molecules": "Si₂H₉PN₂O₅F₂ + 3 H₂O", "free_energy_at_25_C_kJ_per_mol": {"ωB97M-V": -40.8, "PBE0-D3(BJ)": -35.2, "r²SCAN-D4": -43.7, "LC-ωPBE-D3(BJ)": -44.9, "ωB97M-V in C-PCM": -38.8}, "energy_without_thermal_terms_by_ωB97M-V_kJ_per_mol": -113.9, "note": "It's the same molecule as intermediate 7, but for its conformer and any protons away from the centre, with a like group named as the one that leaves. So no saddle need be crossed between them.", "centre": "Si2", "centre's_charge": 1.85, "centre's_neighbours": [{"atoms": "Si2–N6", "group": "NH(Si), which leaves", "length_ang": 1.786, "bond_order": 0.66, "charge": -1.2, "hydrogen_bonds_accepted": 0}, {"atoms": "Si2–F1", "group": "F", "length_ang": 1.698, "bond_order": 0.5, "charge": -0.61, "hydrogen_bonds_accepted": 1, "angle_from_the_leaving_atom": 97}, {"atoms": "Si2–F3", "group": "F", "length_ang": 1.686, "bond_order": 0.52, "charge": -0.59, "hydrogen_bonds_accepted": 1, "angle_from_the_leaving_atom": 96}, {"atoms": "Si2–N4", "group": "NH₂(Si)", "length_ang": 1.972, "bond_order": 0.43, "charge": -0.95, "hydrogen_bonds_accepted": 0, "angle_from_the_leaving_atom": 80}, {"atoms": "Si2–O12", "group": "O(P)", "length_ang": 1.754, "bond_order": 0.54, "charge": -0.97, "hydrogen_bonds_accepted": 0, "angle_from_the_leaving_atom": 169}, {"atoms": "Si2–O13", "group": "OH₂", "length_ang": 1.95, "bond_order": 0.36, "charge": -0.69, "hydrogen_bonds_accepted": 0, "angle_from_the_leaving_atom": 89}]}, {"point": "saddle 4", "what": "Between the two ends of its descents, H20 moves from O13 to O8.", "unstable_mode_per_cm": "561i", "that_mode_mostly_changes": ["O13–H20", "O8–H20"], "free_energy_at_25_C_kJ_per_mol": {"ωB97M-V": -33.3, "PBE0-D3(BJ)": -33.3, "r²SCAN-D4": -44.7, "LC-ωPBE-D3(BJ)": -41.7, "ωB97M-V in C-PCM": -30.5}, "energy_without_thermal_terms_by_ωB97M-V_kJ_per_mol": -97.1, "note": "By ωB97M-V, with the thermal terms, it lies under a neighbouring minimum, and so is no barrier from that side.", "centre": "Si2", "centre's_charge": 1.84, "centre's_neighbours": [{"atoms": "Si2–N6", "group": "NH(Si), which leaves", "length_ang": 1.8, "bond_order": 0.64, "charge": -1.2, "hydrogen_bonds_accepted": 0}, {"atoms": "Si2–F1", "group": "F", "length_ang": 1.724, "bond_order": 0.47, "charge": -0.61, "hydrogen_bonds_accepted": 1, "angle_from_the_leaving_atom": 95}, {"atoms": "Si2–F3", "group": "F", "length_ang": 1.691, "bond_order": 0.52, "charge": -0.6, "hydrogen_bonds_accepted": 1, "angle_from_the_leaving_atom": 97}, {"atoms": "Si2–N4", "group": "NH₂(Si)", "length_ang": 2.007, "bond_order": 0.41, "charge": -0.94, "hydrogen_bonds_accepted": 0, "angle_from_the_leaving_atom": 80}, {"atoms": "Si2–O12", "group": "O(P)", "length_ang": 1.81, "bond_order": 0.49, "charge": -0.96, "hydrogen_bonds_accepted": 0, "angle_from_the_leaving_atom": 171}, {"atoms": "Si2–O13", "group": "OH", "length_ang": 1.798, "bond_order": 0.5, "charge": -0.81, "hydrogen_bonds_accepted": 1, "angle_from_the_leaving_atom": 94}], "other_changing_bonds": [{"atoms": "O8–H20", "length_ang": 1.142, "bond_order": 0.48}, {"atoms": "O13–H20", "length_ang": 1.283, "bond_order": 0.35}]}, {"point": "intermediate 4", "what": "an adduct", "molecules": "Si₂H₉PN₂O₅F₂ + 3 H₂O", "free_energy_at_25_C_kJ_per_mol": {"ωB97M-V": -31.0, "PBE0-D3(BJ)": -29.3, "r²SCAN-D4": -40.0, "LC-ωPBE-D3(BJ)": -37.7, "ωB97M-V in C-PCM": -30.5}, "energy_without_thermal_terms_by_ωB97M-V_kJ_per_mol": -98.6, "note": "It's the same molecule as intermediate 5, but for its conformer and any protons away from the centre, with a like group named as the one that leaves. So no saddle need be crossed between them.", "centre": "Si2", "centre's_charge": 1.84, "centre's_neighbours": [{"atoms": "Si2–N6", "group": "NH(Si), which leaves", "length_ang": 1.805, "bond_order": 0.64, "charge": -1.2, "hydrogen_bonds_accepted": 0}, {"atoms": "Si2–F1", "group": "F", "length_ang": 1.73, "bond_order": 0.47, "charge": -0.61, "hydrogen_bonds_accepted": 1, "angle_from_the_leaving_atom": 94}, {"atoms": "Si2–F3", "group": "F", "length_ang": 1.695, "bond_order": 0.51, "charge": -0.6, "hydrogen_bonds_accepted": 1, "angle_from_the_leaving_atom": 97}, {"atoms": "Si2–N4", "group": "NH₂(Si)", "length_ang": 2.012, "bond_order": 0.4, "charge": -0.94, "hydrogen_bonds_accepted": 0, "angle_from_the_leaving_atom": 80}, {"atoms": "Si2–O12", "group": "O(P)", "length_ang": 1.824, "bond_order": 0.47, "charge": -0.96, "hydrogen_bonds_accepted": 0, "angle_from_the_leaving_atom": 170}, {"atoms": "Si2–O13", "group": "OH", "length_ang": 1.768, "bond_order": 0.54, "charge": -0.87, "hydrogen_bonds_accepted": 1, "angle_from_the_leaving_atom": 95}]}, {"point": "intermediate 5", "what": "an adduct", "molecules": "Si₂H₉PN₂O₅F₂ + 3 H₂O", "free_energy_at_25_C_kJ_per_mol": {"ωB97M-V": -27.2, "PBE0-D3(BJ)": -21.9, "r²SCAN-D4": -32.2, "LC-ωPBE-D3(BJ)": -30.1, "ωB97M-V in C-PCM": -32.7}, "energy_without_thermal_terms_by_ωB97M-V_kJ_per_mol": -97.5, "note": "It's the same molecule as intermediate 4, but for its conformer and any protons away from the centre, with a like group named as the one that leaves. So no saddle need be crossed between them.", "centre": "Si2", "centre's_charge": 1.85, "centre's_neighbours": [{"atoms": "Si2–N6", "group": "NH₂(Si), which leaves", "length_ang": 1.988, "bond_order": 0.43, "charge": -0.94, "hydrogen_bonds_accepted": 0}, {"atoms": "Si2–F1", "group": "F", "length_ang": 1.696, "bond_order": 0.51, "charge": -0.64, "hydrogen_bonds_accepted": 0, "angle_from_the_leaving_atom": 91}, {"atoms": "Si2–F3", "group": "F", "length_ang": 1.729, "bond_order": 0.48, "charge": -0.61, "hydrogen_bonds_accepted": 1, "angle_from_the_leaving_atom": 90}, {"atoms": "Si2–N4", "group": "NH(Si)", "length_ang": 1.8, "bond_order": 0.63, "charge": -1.2, "hydrogen_bonds_accepted": 0, "angle_from_the_leaving_atom": 80}, {"atoms": "Si2–O12", "group": "O(P)", "length_ang": 1.894, "bond_order": 0.4, "charge": -0.98, "hydrogen_bonds_accepted": 0, "angle_from_the_leaving_atom": 83}, {"atoms": "Si2–O13", "group": "OH", "length_ang": 1.747, "bond_order": 0.58, "charge": -0.86, "hydrogen_bonds_accepted": 1, "angle_from_the_leaving_atom": 172}]}, {"point": "saddle 5", "what": "Between the two ends of its descents, Si2–O12 breaks.", "unstable_mode_per_cm": "75i", "that_mode_mostly_changes": ["Si2–O12"], "free_energy_at_25_C_kJ_per_mol": {"ωB97M-V": -21.2, "PBE0-D3(BJ)": -13.8, "r²SCAN-D4": -23.7, "LC-ωPBE-D3(BJ)": -21.5, "ωB97M-V in C-PCM": -24.0}, "energy_without_thermal_terms_by_ωB97M-V_kJ_per_mol": -91.8, "centre": "Si2", "centre's_charge": 1.87, "centre's_neighbours": [{"atoms": "Si2–N6", "group": "NH₂(Si), which leaves", "length_ang": 1.975, "bond_order": 0.44, "charge": -0.94, "hydrogen_bonds_accepted": 0}, {"atoms": "Si2–F1", "group": "F", "length_ang": 1.66, "bond_order": 0.55, "charge": -0.62, "hydrogen_bonds_accepted": 0, "angle_from_the_leaving_atom": 95}, {"atoms": "Si2–F3", "group": "F", "length_ang": 1.696, "bond_order": 0.52, "charge": -0.59, "hydrogen_bonds_accepted": 1, "angle_from_the_leaving_atom": 88}, {"atoms": "Si2–N4", "group": "NH(Si)", "length_ang": 1.768, "bond_order": 0.69, "charge": -1.2, "hydrogen_bonds_accepted": 0, "angle_from_the_leaving_atom": 80}, {"atoms": "Si2–O12", "group": "O(P)", "length_ang": 2.345, "bond_order": 0.18, "charge": -1.02, "hydrogen_bonds_accepted": 0, "angle_from_the_leaving_atom": 77}, {"atoms": "Si2–O13", "group": "OH", "length_ang": 1.712, "bond_order": 0.63, "charge": -0.87, "hydrogen_bonds_accepted": 1, "angle_from_the_leaving_atom": 164}]}, {"point": "intermediate 6", "what": "an adduct", "molecules": "Si₂H₆N₂OF₂ + H₃PO₄ + 3 H₂O", "free_energy_at_25_C_kJ_per_mol": {"ωB97M-V": -59.3, "PBE0-D3(BJ)": -62.9, "r²SCAN-D4": -66.3, "LC-ωPBE-D3(BJ)": -63.1, "ωB97M-V in C-PCM": -53.4}, "energy_without_thermal_terms_by_ωB97M-V_kJ_per_mol": -130.6, "centre": "Si2", "centre's_charge": 1.93, "centre's_neighbours": [{"atoms": "Si2–N6", "group": "NH₂(Si), which leaves", "length_ang": 2.11, "bond_order": 0.35, "charge": -0.97, "hydrogen_bonds_accepted": 0}, {"atoms": "Si2–F1", "group": "F", "length_ang": 1.63, "bond_order": 0.6, "charge": -0.59, "hydrogen_bonds_accepted": 0, "angle_from_the_leaving_atom": 87}, {"atoms": "Si2–F3", "group": "F", "length_ang": 1.664, "bond_order": 0.55, "charge": -0.62, "hydrogen_bonds_accepted": 0, "angle_from_the_leaving_atom": 174}, {"atoms": "Si2–N4", "group": "NH(Si)", "length_ang": 1.741, "bond_order": 0.73, "charge": -1.19, "hydrogen_bonds_accepted": 1, "angle_from_the_leaving_atom": 78}, {"atoms": "Si2–O7", "group": "OH", "length_ang": 1.648, "bond_order": 0.72, "charge": -0.88, "hydrogen_bonds_accepted": 1, "angle_from_the_leaving_atom": 89}]}, {"point": "saddle 6", "what": "Between the two ends of its descents, Si2–N6 breaks.", "unstable_mode_per_cm": "136i", "that_mode_mostly_changes": ["Si2–N6"], "free_energy_at_25_C_kJ_per_mol": {"ωB97M-V": -59.1, "PBE0-D3(BJ)": -57.8, "r²SCAN-D4": -64.3, "LC-ωPBE-D3(BJ)": -57.7, "ωB97M-V in C-PCM": -56.0}, "energy_without_thermal_terms_by_ωB97M-V_kJ_per_mol": -122.5, "centre": "Si2", "centre's_charge": 1.95, "centre's_neighbours": [{"atoms": "Si2–N6", "group": "NH₂(Si), which leaves", "length_ang": 2.436, "bond_order": 0.2, "charge": -1.0, "hydrogen_bonds_accepted": 0}, {"atoms": "Si2–F1", "group": "F", "length_ang": 1.644, "bond_order": 0.57, "charge": -0.59, "hydrogen_bonds_accepted": 1, "angle_from_the_leaving_atom": 174}, {"atoms": "Si2–F3", "group": "F", "length_ang": 1.614, "bond_order": 0.62, "charge": -0.58, "hydrogen_bonds_accepted": 0, "angle_from_the_leaving_atom": 84}, {"atoms": "Si2–N4", "group": "NH(Si)", "length_ang": 1.701, "bond_order": 0.81, "charge": -1.21, "hydrogen_bonds_accepted": 0, "angle_from_the_leaving_atom": 73}, {"atoms": "Si2–O15", "group": "OH", "length_ang": 1.637, "bond_order": 0.74, "charge": -0.88, "hydrogen_bonds_accepted": 1, "angle_from_the_leaving_atom": 87}]}, {"point": "the products' complex", "molecules": "Si₂H₇N₂OF₂⁺ + H₂PO₄⁻ + 3 H₂O", "free_energy_at_25_C_kJ_per_mol": {"ωB97M-V": -105.6, "PBE0-D3(BJ)": -108.7, "r²SCAN-D4": -115.4, "LC-ωPBE-D3(BJ)": -107.7, "ωB97M-V in C-PCM": -103.3}, "energy_without_thermal_terms_by_ωB97M-V_kJ_per_mol": -176.6, "centre": "Si2", "centre's_charge": 2.01, "centre's_neighbours": [{"atoms": "Si2–N6", "group": "NH₃(Si), which leaves", "length_ang": 3.978, "bond_order": 0, "charge": -0.8, "hydrogen_bonds_accepted": 0}, {"atoms": "Si2–F1", "group": "F", "length_ang": 1.602, "bond_order": 0.64, "charge": -0.58, "hydrogen_bonds_accepted": 0}, {"atoms": "Si2–F3", "group": "F", "length_ang": 1.605, "bond_order": 0.63, "charge": -0.58, "hydrogen_bonds_accepted": 0}, {"atoms": "Si2–N4", "group": "NH(Si)", "length_ang": 1.694, "bond_order": 0.78, "charge": -1.22, "hydrogen_bonds_accepted": 0}, {"atoms": "Si2–O13", "group": "OH", "length_ang": 1.606, "bond_order": 0.83, "charge": -0.94, "hydrogen_bonds_accepted": 0}]}], "barrier": {"at_25_C_kJ_per_mol": {"ωB97M-V": 42.6, "PBE0-D3(BJ)": 52.4, "r²SCAN-D4": 45.4, "LC-ωPBE-D3(BJ)": 48.0, "ωB97M-V in C-PCM": 50.0}, "range_over_the_methods_kJ_per_mol": 9.8, "that_range_as_percent_of_ωB97M-V's_barrier": 23, "by_ωB97M-V_it_runs": "from intermediate 2 to saddle 5", "its_parts_by_ωB97M-V_kJ_per_mol": {"energy_in_a_vacuum": 1.1, "the_continuum": 33.8, "zero_point_energy": 0.9, "thermal_enthalpy": -4.5, "minus_T_times_entropy": 11.4}, "the_same_rise_by_the_structures'_B3LYP-D4_kJ_per_mol": 58.4}, "rates": [{"celsius": 25, "barrier_by_ωB97M-V_kJ_per_mol": 42.6, "log10_of_the_rate_per_second_with_1_mol_per_L_of_etchant": {"ωB97M-V": 5.3, "PBE0-D3(BJ)": 3.6, "r²SCAN-D4": 4.8, "LC-ωPBE-D3(BJ)": 4.4, "ωB97M-V in C-PCM": 4.0}}, {"celsius": 80, "barrier_by_ωB97M-V_kJ_per_mol": 49.3, "log10_of_the_rate_per_second_with_1_mol_per_L_of_etchant": {"ωB97M-V": 5.6, "PBE0-D3(BJ)": 4.9, "r²SCAN-D4": 5.9, "LC-ωPBE-D3(BJ)": 5.5, "ωB97M-V in C-PCM": 3.6}}, {"celsius": 160, "barrier_by_ωB97M-V_kJ_per_mol": 68.0, "log10_of_the_rate_per_second_with_1_mol_per_L_of_etchant": {"ωB97M-V": 4.8, "PBE0-D3(BJ)": 6.1, "r²SCAN-D4": 6.9, "LC-ωPBE-D3(BJ)": 5.8, "ωB97M-V in C-PCM": 3.1}}], "another_path": {"mechanism": "associative: the centre takes a new group, and the bond breaks afterwards", "points": ["the reactants' complex", "saddle 1", "intermediate 1", "saddle 2", "intermediate 2", "saddle 3", "intermediate 3", {"point": "intermediate 7", "what": "an adduct", "molecules": "Si₂H₉PN₂O₅F₂ + 3 H₂O", "free_energy_at_25_C_kJ_per_mol": {"ωB97M-V": -44.7, "PBE0-D3(BJ)": -42.2, "r²SCAN-D4": -53.2, "LC-ωPBE-D3(BJ)": -49.0, "ωB97M-V in C-PCM": -41.2}, "energy_without_thermal_terms_by_ωB97M-V_kJ_per_mol": -123.3, "note": "It's the same molecule as intermediate 3, but for its conformer and any protons away from the centre, with a like group named as the one that leaves. So no saddle need be crossed between them.", "centre": "Si2", "centre's_charge": 1.86, "centre's_neighbours": [{"atoms": "Si2–N6", "group": "NH₂(Si), which leaves", "length_ang": 2.012, "bond_order": 0.41, "charge": -0.95, "hydrogen_bonds_accepted": 0}, {"atoms": "Si2–F1", "group": "F", "length_ang": 1.68, "bond_order": 0.51, "charge": -0.64, "hydrogen_bonds_accepted": 0, "angle_from_the_leaving_atom": 87}, {"atoms": "Si2–F3", "group": "F", "length_ang": 1.688, "bond_order": 0.51, "charge": -0.64, "hydrogen_bonds_accepted": 0, "angle_from_the_leaving_atom": 88}, {"atoms": "Si2–N4", "group": "NH(Si)", "length_ang": 1.832, "bond_order": 0.6, "charge": -1.17, "hydrogen_bonds_accepted": 1, "angle_from_the_leaving_atom": 81}, {"atoms": "Si2–O7", "group": "OH₂", "length_ang": 1.879, "bond_order": 0.42, "charge": -0.69, "hydrogen_bonds_accepted": 0, "angle_from_the_leaving_atom": 89}, {"atoms": "Si2–O8", "group": "O(P)", "length_ang": 1.742, "bond_order": 0.55, "charge": -0.97, "hydrogen_bonds_accepted": 0, "angle_from_the_leaving_atom": 178}]}, {"point": "saddle 7", "what": "Between the two ends of its descents, H21 moves from O7 to O15, H22 moves from O13 to N4 and H29 moves from O15 to O13.", "unstable_mode_per_cm": "601i", "that_mode_mostly_changes": ["O7–H21", "O15–H21", "O13–H29", "O15–H29"], "free_energy_at_25_C_kJ_per_mol": {"ωB97M-V": -18.2, "PBE0-D3(BJ)": -21.1, "r²SCAN-D4": -33.0, "LC-ωPBE-D3(BJ)": -27.6, "ωB97M-V in C-PCM": -6.5}, "energy_without_thermal_terms_by_ωB97M-V_kJ_per_mol": -88.4, "centre": "Si2", "centre's_charge": 1.86, "centre's_neighbours": [{"atoms": "Si2–N6", "group": "NH₂(Si), which leaves", "length_ang": 2.019, "bond_order": 0.4, "charge": -0.95, "hydrogen_bonds_accepted": 0}, {"atoms": "Si2–F1", "group": "F", "length_ang": 1.7, "bond_order": 0.51, "charge": -0.65, "hydrogen_bonds_accepted": 0, "angle_from_the_leaving_atom": 88}, {"atoms": "Si2–F3", "group": "F", "length_ang": 1.686, "bond_order": 0.53, "charge": -0.63, "hydrogen_bonds_accepted": 0, "angle_from_the_leaving_atom": 92}, {"atoms": "Si2–N4", "group": "NH(Si)", "length_ang": 1.858, "bond_order": 0.57, "charge": -1.17, "hydrogen_bonds_accepted": 1, "angle_from_the_leaving_atom": 81}, {"atoms": "Si2–O7", "group": "OH", "length_ang": 1.769, "bond_order": 0.54, "charge": -0.8, "hydrogen_bonds_accepted": 1, "angle_from_the_leaving_atom": 175}, {"atoms": "Si2–O8", "group": "O(P)", "length_ang": 1.804, "bond_order": 0.47, "charge": -0.99, "hydrogen_bonds_accepted": 0, "angle_from_the_leaving_atom": 85}], "other_changing_bonds": [{"atoms": "O7–H21", "length_ang": 1.294, "bond_order": 0.34}, {"atoms": "O13–H22", "length_ang": 1.024, "bond_order": 0.68}, {"atoms": "O13–H29", "length_ang": 1.344, "bond_order": 0.31}, {"atoms": "O15–H21", "length_ang": 1.136, "bond_order": 0.5}, {"atoms": "O15–H29", "length_ang": 1.108, "bond_order": 0.53}]}, {"point": "intermediate 8", "what": "an adduct", "molecules": "Si₂H₉PN₂O₅F₂ + 3 H₂O", "free_energy_at_25_C_kJ_per_mol": {"ωB97M-V": -106.6, "PBE0-D3(BJ)": -100.5, "r²SCAN-D4": -110.5, "LC-ωPBE-D3(BJ)": -113.9, "ωB97M-V in C-PCM": -101.0}, "energy_without_thermal_terms_by_ωB97M-V_kJ_per_mol": -188.9, "centre": "Si2", "centre's_charge": 1.89, "centre's_neighbours": [{"atoms": "Si2–N6", "group": "NH₂(Si), which leaves", "length_ang": 2.014, "bond_order": 0.39, "charge": -0.96, "hydrogen_bonds_accepted": 0}, {"atoms": "Si2–F1", "group": "F", "length_ang": 1.667, "bond_order": 0.55, "charge": -0.62, "hydrogen_bonds_accepted": 0, "angle_from_the_leaving_atom": 168}, {"atoms": "Si2–F3", "group": "F", "length_ang": 1.681, "bond_order": 0.52, "charge": -0.63, "hydrogen_bonds_accepted": 0, "angle_from_the_leaving_atom": 86}, {"atoms": "Si2–N4", "group": "NH₂(Si)", "length_ang": 2.023, "bond_order": 0.4, "charge": -0.95, "hydrogen_bonds_accepted": 0, "angle_from_the_leaving_atom": 79}, {"atoms": "Si2–O7", "group": "OH", "length_ang": 1.717, "bond_order": 0.61, "charge": -0.85, "hydrogen_bonds_accepted": 2, "angle_from_the_leaving_atom": 94}, {"atoms": "Si2–O8", "group": "O(P)", "length_ang": 1.749, "bond_order": 0.52, "charge": -0.99, "hydrogen_bonds_accepted": 0, "angle_from_the_leaving_atom": 84}]}, {"point": "saddle 8", "what": "Between the two ends of its descents, Si2–O8 breaks.", "unstable_mode_per_cm": "35i", "that_mode_mostly_changes": ["Si2–O8"], "free_energy_at_25_C_kJ_per_mol": {"ωB97M-V": -22.9, "PBE0-D3(BJ)": -21.3, "r²SCAN-D4": -30.4, "LC-ωPBE-D3(BJ)": -26.8, "ωB97M-V in C-PCM": -18.5}, "energy_without_thermal_terms_by_ωB97M-V_kJ_per_mol": -99.7, "centre": "Si2", "centre's_charge": 1.95, "centre's_neighbours": [{"atoms": "Si2–N6", "group": "NH₂(Si), which leaves", "length_ang": 2.031, "bond_order": 0.41, "charge": -0.97, "hydrogen_bonds_accepted": 0}, {"atoms": "Si2–F1", "group": "F", "length_ang": 1.654, "bond_order": 0.56, "charge": -0.62, "hydrogen_bonds_accepted": 0, "angle_from_the_leaving_atom": 168}, {"atoms": "Si2–F3", "group": "F", "length_ang": 1.62, "bond_order": 0.61, "charge": -0.59, "hydrogen_bonds_accepted": 0, "angle_from_the_leaving_atom": 89}, {"atoms": "Si2–N4", "group": "NH₂(Si)", "length_ang": 1.885, "bond_order": 0.53, "charge": -0.96, "hydrogen_bonds_accepted": 0, "angle_from_the_leaving_atom": 79}, {"atoms": "Si2–O7", "group": "OH", "length_ang": 1.627, "bond_order": 0.8, "charge": -0.88, "hydrogen_bonds_accepted": 1, "angle_from_the_leaving_atom": 94}, {"atoms": "Si2–O8", "group": "O(P)", "length_ang": 3.148, "bond_order": 0, "charge": -1.05, "hydrogen_bonds_accepted": 1, "angle_from_the_leaving_atom": 64}]}, {"point": "intermediate 9", "what": "an adduct", "molecules": "Si₂H₇N₂OF₂⁺ + H₂PO₄⁻ + 3 H₂O", "free_energy_at_25_C_kJ_per_mol": {"ωB97M-V": -34.2, "PBE0-D3(BJ)": -35.1, "r²SCAN-D4": -42.7, "LC-ωPBE-D3(BJ)": -38.1, "ωB97M-V in C-PCM": -26.1}, "energy_without_thermal_terms_by_ωB97M-V_kJ_per_mol": -108.5, "centre": "Si2", "centre's_charge": 1.96, "centre's_neighbours": [{"atoms": "Si2–N6", "group": "NH₂(Si), which leaves", "length_ang": 1.849, "bond_order": 0.55, "charge": -1.0, "hydrogen_bonds_accepted": 0}, {"atoms": "Si2–F1", "group": "F", "length_ang": 1.646, "bond_order": 0.57, "charge": -0.61, "hydrogen_bonds_accepted": 0, "angle_from_the_leaving_atom": 92}, {"atoms": "Si2–F3", "group": "F", "length_ang": 1.614, "bond_order": 0.63, "charge": -0.57, "hydrogen_bonds_accepted": 0, "angle_from_the_leaving_atom": 113}, {"atoms": "Si2–N4", "group": "NH₂(Si)", "length_ang": 2.108, "bond_order": 0.35, "charge": -0.97, "hydrogen_bonds_accepted": 0, "angle_from_the_leaving_atom": 78}, {"atoms": "Si2–O13", "group": "OH", "length_ang": 1.62, "bond_order": 0.81, "charge": -0.89, "hydrogen_bonds_accepted": 1, "angle_from_the_leaving_atom": 123}]}, {"point": "saddle 9", "what": "Between the two ends of its descents, H16 moves from N4 to O10.", "unstable_mode_per_cm": "823i", "that_mode_mostly_changes": ["O10–H16", "N4–H16"], "free_energy_at_25_C_kJ_per_mol": {"ωB97M-V": -27.7, "PBE0-D3(BJ)": -32.1, "r²SCAN-D4": -40.2, "LC-ωPBE-D3(BJ)": -33.8, "ωB97M-V in C-PCM": -19.6}, "energy_without_thermal_terms_by_ωB97M-V_kJ_per_mol": -89.4, "centre": "Si2", "centre's_charge": 1.95, "centre's_neighbours": [{"atoms": "Si2–N6", "group": "NH₂(Si), which leaves", "length_ang": 2.05, "bond_order": 0.38, "charge": -0.97, "hydrogen_bonds_accepted": 0}, {"atoms": "Si2–F1", "group": "F", "length_ang": 1.621, "bond_order": 0.61, "charge": -0.58, "hydrogen_bonds_accepted": 0, "angle_from_the_leaving_atom": 88}, {"atoms": "Si2–F3", "group": "F", "length_ang": 1.656, "bond_order": 0.57, "charge": -0.62, "hydrogen_bonds_accepted": 0, "angle_from_the_leaving_atom": 172}, {"atoms": "Si2–N4", "group": "NH₂(Si)", "length_ang": 1.815, "bond_order": 0.59, "charge": -1.07, "hydrogen_bonds_accepted": 0, "angle_from_the_leaving_atom": 78}, {"atoms": "Si2–O7", "group": "OH", "length_ang": 1.636, "bond_order": 0.78, "charge": -0.9, "hydrogen_bonds_accepted": 0, "angle_from_the_leaving_atom": 88}], "other_changing_bonds": [{"atoms": "N4–H16", "length_ang": 1.238, "bond_order": 0.47}, {"atoms": "O10–H16", "length_ang": 1.276, "bond_order": 0.36}]}, "intermediate 6", "saddle 6", "the products' complex"], "barrier_at_25_C_kJ_per_mol": {"ωB97M-V": 83.6, "PBE0-D3(BJ)": 79.2, "r²SCAN-D4": 80.2, "LC-ωPBE-D3(BJ)": 87.1, "ωB97M-V in C-PCM": 82.5}}, "net_reaction": {"about": "That bond's reaction with the neutral reagent, between separate molecules in the continuum with no explicit water, each at 1 mol/L but for water, which is pure. Against eight measured equilibria, ωB97M-V's net reactions are 28 kJ/mol (109%) too favourable for the four in which HF replaces a borate's OH, and 6 (47%) off on average for the rest.", "smiles": "F[Si]1(F)N[SiH2]N1 + O >> N[SiH2]N[Si](O)(F)F", "free_energy_at_25_C_kJ_per_mol": {"ωB97M-V": -97.2, "PBE0-D3(BJ)": -97.6, "r²SCAN-D4": -105.7, "LC-ωPBE-D3(BJ)": -94.6, "CCSD(T)": -97.1, "ωB97M-V in C-PCM": -100.3}, "energy_without_thermal_terms_by_ωB97M-V_kJ_per_mol": -133.8}, "other_saddles_or_held_points": {"about": "These are the structures' own B3LYP-D4 energies, with no thermal terms, above the reactants' complex. None is on the paths above.", "list": [{"between": ["intermediate 6", "an adduct"], "is_a_saddle": true, "energy_kJ_per_mol": -55.1, "changing_bonds_ang": ["O–H 1.16", "O–H 1.26"]}, {"between": ["intermediate 8", "intermediate 3"], "is_a_saddle": true, "energy_kJ_per_mol": -44.6, "changing_bonds_ang": ["N–H 1.33", "O–H 1.15", "O–H 1.27", "O–H 1.19"]}, {"between": ["the reactants' complex", "an adduct"], "is_a_saddle": true, "energy_kJ_per_mol": 7.3, "changing_bonds_ang": ["Si–O 2.23"]}, {"between": ["intermediate 6", "an adduct"], "is_a_saddle": true, "energy_kJ_per_mol": 11.3, "changing_bonds_ang": ["N–H 1.58", "O–H 1.05", "O–H 1.19", "O–H 1.46", "O–H 1.22", "O–H 1.05"]}, {"between": ["the reactants' complex", "intermediate 2"], "is_a_saddle": true, "energy_kJ_per_mol": 20.3, "changing_bonds_ang": ["Si–O 2.52"]}]}, "starts_in_the_search": 7578, "doubts": ["Some of these results are doubtful; see the notes after them."], "series": ["SiF₂ in a ring of NH and SiH₂, in which what changes is the ring's size", "SiF₂–NH in the ring SiF₂NH(SiH₂NH) with each etchant"], "structures_ang": {"the separate cluster": ["F 0.616 1.987 1.460", "Si 0.339 1.139 0.123", "F 0.647 2.247 -0.998", "N 1.138 -0.347 -0.027", "Si -0.368 -1.236 -0.133", "N -1.144 0.328 0.023", "H 2.111 -0.633 -0.057", "H -0.621 -2.175 0.982", "H -0.601 -1.925 -1.422", "H -2.117 0.614 0.051"], "the reactants' complex": ["F 2.974 0.515 0.373", "Si 1.987 -0.317 1.320", "F 1.188 0.840 2.086", "N 1.070 -1.571 0.604", "Si 1.761 -2.776 1.697", "N 2.746 -1.470 2.308", "O 1.905 -1.868 -2.133", "O 0.251 1.309 -0.844", "P -0.596 0.581 -1.832", "O -1.555 1.511 -2.655", "O -1.459 -0.546 -1.142", "O 0.176 -0.148 -2.978", "O -2.295 0.025 1.249", "O -1.315 2.567 0.978", "O -2.822 3.239 -1.198", "H 0.112 -1.526 0.259", "H 2.510 -3.856 1.020", "H 0.786 -3.354 2.647", "H 1.703 -1.871 -1.165", "H 0.861 -0.843 -2.675", "H 1.716 -2.769 -2.437", "H -1.794 -0.333 -0.202", "H -0.596 2.201 0.403", "H -1.982 0.956 1.351", "H 3.557 -1.451 2.918", "H -2.078 2.190 -2.100", "H -0.889 3.152 1.622", "H -2.376 3.117 -0.324", "H -3.747 2.984 -1.055", "H -1.796 -0.487 1.903"], "saddle 1": ["F 1.525 1.208 1.790", "Si 1.978 -0.060 0.904", "F 2.881 0.531 -0.292", "N 1.011 -1.475 0.706", "Si 1.992 -2.423 1.822", "N 3.013 -1.033 1.895", "O 1.630 -2.233 -2.019", "O 0.300 0.949 -0.428", "P -0.393 0.577 -1.705", "O -0.994 1.814 -2.448", "O -1.524 -0.483 -1.454", "O 0.525 -0.039 -2.806", "O -2.587 -0.402 0.901", "O -1.497 2.079 1.303", "O -2.402 3.361 -0.939", "H 0.006 -1.511 0.558", "H 2.591 -3.638 1.221", "H 1.288 -2.806 3.068", "H 1.440 -2.136 -1.054", "H 0.966 -0.928 -2.553", "H 1.144 -3.026 -2.299", "H -1.964 -0.462 -0.531", "H -0.695 1.756 0.827", "H -2.316 0.495 1.214", "H 3.935 -0.872 2.285", "H -1.573 2.436 -1.875", "H -1.187 2.483 2.128", "H -2.184 3.009 -0.041", "H -3.354 3.215 -1.052", "H -3.556 -0.386 0.873"], "intermediate 1": ["F 1.132 1.258 1.670", "Si 1.658 0.054 0.657", "F 2.792 0.698 -0.341", "N 0.989 -1.570 0.521", "Si 2.022 -2.269 1.748", "N 2.774 -0.738 1.807", "O 1.646 -2.407 -2.135", "O 0.385 0.722 -0.518", "P -0.393 0.374 -1.771", "O -0.948 1.664 -2.423", "O -1.536 -0.629 -1.434", "O 0.453 -0.274 -2.898", "O -2.611 -0.315 0.845", "O -1.521 2.084 1.572", "O -1.931 3.346 -0.812", "H 0.010 -1.781 0.339", "H 2.854 -3.408 1.278", "H 1.289 -2.734 2.957", "H 1.505 -2.268 -1.161", "H 0.918 -1.166 -2.663", "H 1.168 -3.224 -2.351", "H -1.999 -0.507 -0.514", "H -0.566 1.882 1.653", "H -2.287 0.560 1.178", "H 3.634 -0.400 2.224", "H -1.376 2.360 -1.775", "H -1.773 2.514 2.404", "H -1.824 2.949 0.090", "H -2.887 3.455 -0.937", "H -3.576 -0.232 0.791"], "saddle 2": ["F -2.615 -2.434 -0.961", "Si -1.384 -1.692 -0.143", "F -2.264 -1.912 1.298", "N -0.302 -1.653 -1.651", "Si 0.975 -2.541 -0.885", "N 0.088 -2.340 0.597", "O 0.672 2.504 -0.781", "O -1.616 -0.003 -0.110", "P -2.255 1.070 0.828", "O -3.718 1.002 1.021", "O -1.876 2.445 0.146", "O -1.495 0.996 2.208", "O 2.296 1.681 0.805", "O 0.425 0.772 -2.558", "O 0.897 -0.115 2.106", "H 1.249 0.619 -3.045", "H 1.161 -3.945 -1.334", "H 2.302 -1.876 -0.896", "H -0.931 2.524 -0.154", "H -0.561 0.622 2.199", "H 0.946 3.348 -1.177", "H 1.489 2.136 0.009", "H 0.599 1.783 -1.554", "H -0.692 -1.952 -2.544", "H 0.709 -0.933 1.563", "H 2.574 2.376 1.426", "H 0.163 -0.136 -2.164", "H 1.237 -0.425 2.960", "H 1.817 0.979 1.347", "H 0.109 -2.902 1.445"], "intermediate 2": ["F 3.259 0.737 0.081", "Si 1.699 0.396 0.387", "F 1.442 1.910 1.079", "N 2.100 -1.536 -0.206", "Si 1.350 -2.133 1.307", "N 1.125 -0.490 1.742", "O 1.221 -2.885 -2.733", "O 0.765 0.740 -0.946", "P -0.387 0.225 -1.883", "O -1.226 1.488 -2.248", "O -1.241 -0.770 -1.030", "O 0.114 -0.433 -3.115", "O -2.282 -0.062 1.197", "O -1.143 2.335 1.868", "O -2.261 3.038 -0.508", "H 3.112 -1.687 -0.269", "H 2.295 -2.905 2.140", "H 0.134 -2.921 1.025", "H 1.712 -1.914 -1.088", "H 0.758 -2.045 -2.964", "H 0.512 -3.516 -2.541", "H -1.644 -0.452 -0.139", "H -0.175 2.303 1.726", "H -1.872 0.773 1.532", "H 0.728 -0.074 2.579", "H -1.629 2.075 -1.504", "H -1.284 2.814 2.699", "H -1.901 2.852 0.395", "H -3.215 2.873 -0.444", "H -2.065 -0.737 1.859"], "saddle 3": ["F 1.453 0.301 1.376", "Si 0.377 -0.819 0.812", "F 1.403 -1.575 -0.273", "N -1.080 -0.256 2.034", "Si -0.846 -1.741 3.035", "N 0.401 -2.142 1.948", "O -1.044 3.553 -0.631", "O -1.136 -0.932 -2.536", "P -0.637 0.319 -1.905", "O 0.648 0.923 -2.580", "O -1.687 1.473 -1.996", "O -0.339 0.148 -0.383", "O -1.576 -2.317 -0.195", "O 1.425 2.953 0.349", "O 2.780 -0.558 -2.426", "H -0.910 0.647 2.491", "H -0.461 -1.385 4.417", "H -2.061 -2.581 3.039", "H 0.967 -2.981 1.859", "H -1.530 -2.035 -1.135", "H -1.635 3.682 0.127", "H -1.984 -0.175 1.557", "H -1.259 -3.232 -0.182", "H -1.459 2.315 -1.456", "H 1.481 0.343 -2.573", "H -0.154 3.346 -0.241", "H 2.055 2.972 -0.388", "H 1.452 2.034 0.674", "H 2.486 -1.091 -1.661", "H 2.871 -1.189 -3.157"], "intermediate 3": ["F 1.298 0.120 1.366", "Si 0.231 -1.023 0.703", "F 1.416 -1.723 -0.270", "N -1.219 -0.386 1.878", "Si -0.844 -1.683 3.088", "N 0.347 -2.227 2.017", "O -0.855 3.602 -0.773", "O -1.382 -0.933 -2.442", "P -0.747 0.327 -1.943", "O 0.444 0.842 -2.832", "O -1.773 1.508 -1.950", "O -0.212 0.173 -0.501", "O -1.113 -2.143 -0.159", "O 1.410 2.748 0.467", "O 2.669 -0.390 -2.303", "H -1.083 0.580 2.190", "H -0.423 -1.075 4.371", "H -2.034 -2.534 3.315", "H 1.039 -2.964 2.097", "H -1.311 -1.897 -1.116", "H -1.450 3.931 -0.081", "H -2.149 -0.426 1.449", "H -0.942 -3.096 -0.097", "H -1.440 2.364 -1.490", "H 1.327 0.359 -2.687", "H -0.035 3.302 -0.298", "H 2.160 2.803 -0.145", "H 1.356 1.802 0.715", "H 2.357 -0.960 -1.569", "H 2.960 -1.002 -2.998"], "saddle 4": ["F 1.526 0.285 1.339", "Si 0.560 -0.908 0.556", "F 1.936 -1.612 -0.131", "N -1.025 -0.102 1.487", "Si -0.781 -1.226 2.883", "N 0.449 -1.977 2.000", "O -1.433 3.106 -0.066", "O -1.449 -0.562 -2.164", "P -0.334 0.502 -2.087", "O 0.639 0.382 -3.303", "O -0.903 1.931 -2.204", "O 0.435 0.307 -0.780", "O -0.535 -1.935 -0.434", "O 0.824 2.914 1.385", "O 2.235 -1.607 -2.882", "H -0.933 0.898 1.686", "H -0.427 -0.448 4.093", "H -2.018 -1.997 3.152", "H 1.117 -2.692 2.266", "H -1.171 -1.341 -1.376", "H -2.133 2.648 0.426", "H -1.903 -0.217 0.972", "H -0.937 -2.686 0.024", "H -1.159 2.415 -1.299", "H 1.268 -0.422 -3.224", "H -0.613 3.036 0.500", "H 1.522 3.461 0.992", "H 1.157 1.992 1.328", "H 2.181 -1.696 -1.905", "H 1.906 -2.449 -3.234"], "intermediate 4": ["F 1.507 0.268 1.338", "Si 0.541 -0.936 0.555", "F 1.935 -1.619 -0.127", "N -1.037 -0.122 1.501", "Si -0.784 -1.248 2.893", "N 0.451 -1.995 2.014", "O -1.379 3.163 -0.111", "O -1.511 -0.486 -2.163", "P -0.327 0.527 -2.084", "O 0.624 0.341 -3.303", "O -0.858 1.963 -2.219", "O 0.420 0.304 -0.777", "O -0.539 -1.937 -0.423", "O 0.830 2.896 1.385", "O 2.222 -1.622 -2.862", "H -0.944 0.877 1.704", "H -0.433 -0.470 4.105", "H -2.018 -2.022 3.163", "H 1.132 -2.694 2.289", "H -1.294 -1.249 -1.477", "H -2.109 2.739 0.368", "H -1.917 -0.238 0.990", "H -0.845 -2.734 0.029", "H -1.115 2.468 -1.312", "H 1.259 -0.463 -3.202", "H -0.574 3.064 0.474", "H 1.549 3.434 1.021", "H 1.147 1.968 1.328", "H 2.169 -1.708 -1.885", "H 1.896 -2.467 -3.212"], "intermediate 5": ["F -2.046 -1.203 2.609", "Si -0.776 -0.608 1.656", "F -1.778 0.760 1.322", "N 0.212 -2.113 1.699", "Si -0.303 -2.884 0.290", "N -1.486 -1.539 0.050", "O -0.670 0.144 -2.479", "O 2.066 1.283 1.921", "P 1.577 1.117 0.454", "O 2.798 0.608 -0.356", "O 1.176 2.509 -0.137", "O 0.402 0.174 0.396", "O 0.059 0.183 2.972", "O -1.310 2.315 -0.803", "O 2.053 0.059 -2.726", "H 1.061 0.106 -2.692", "H 0.616 -2.953 -0.872", "H -1.006 -4.183 0.411", "H -2.474 -1.792 0.131", "H 1.319 0.884 2.533", "H -1.371 -1.003 -0.821", "H 0.947 -2.331 2.362", "H -0.491 0.798 3.479", "H 0.196 2.562 -0.413", "H 2.562 0.403 -1.348", "H -0.952 0.966 -2.020", "H -1.899 3.077 -0.912", "H -1.636 1.807 -0.023", "H 2.323 0.725 -3.376", "H -1.171 0.128 -3.308"], "saddle 5": ["F -2.260 -1.152 2.948", "Si -1.026 -0.752 1.912", "F -1.929 0.499 1.209", "N 0.084 -2.110 2.135", "Si -0.341 -3.130 0.852", "N -1.649 -1.942 0.463", "O -0.446 0.893 -3.094", "O 2.155 0.705 1.678", "P 1.549 0.721 0.227", "O 2.769 0.328 -0.658", "O 1.199 2.215 -0.133", "O 0.350 -0.160 0.108", "O -0.122 0.326 2.887", "O -1.325 2.247 -0.790", "O 2.256 0.671 -3.136", "H 1.269 0.802 -3.162", "H 0.591 -3.279 -0.287", "H -0.926 -4.448 1.183", "H -2.613 -2.266 0.588", "H 1.393 0.584 2.332", "H -1.595 -1.503 -0.460", "H 0.873 -2.131 2.773", "H -0.528 1.195 3.020", "H 0.229 2.346 -0.381", "H 2.610 0.471 -1.669", "H -0.810 1.402 -2.336", "H -1.876 3.044 -0.758", "H -1.666 1.640 -0.098", "H 2.636 1.498 -3.472", "H -0.851 1.285 -3.883"], "intermediate 6": ["F -0.531 1.934 3.098", "Si 0.133 1.218 1.793", "F 1.508 0.749 2.604", "N 0.938 2.202 0.604", "Si -0.343 3.062 -0.168", "N -1.489 2.003 0.696", "O -0.437 -0.296 1.480", "O -1.022 -0.197 -2.227", "P -1.879 -1.401 -1.677", "O -3.107 -1.596 -2.474", "O -0.972 -2.688 -1.702", "O -2.241 -1.085 -0.178", "O 1.470 0.148 -1.427", "O 0.959 -2.476 1.987", "O 1.438 -2.470 -0.704", "H 1.916 2.476 0.696", "H -0.420 2.912 -1.633", "H -0.512 4.472 0.237", "H -2.196 2.461 1.280", "H 0.126 -1.077 1.760", "H -1.496 -0.805 0.453", "H 2.107 -3.011 -1.152", "H 1.630 -1.531 -0.945", "H -1.983 1.314 0.119", "H -0.044 -2.627 -1.303", "H 2.060 0.476 -2.124", "H 1.431 0.855 -0.744", "H 1.765 -2.347 2.510", "H -0.071 -0.091 -1.915", "H 1.265 -2.584 1.055"], "saddle 6": ["F 2.259 -1.785 -0.107", "Si 0.634 -2.022 -0.201", "F 0.665 -3.578 -0.632", "N 0.162 -1.647 1.389", "Si -1.539 -1.843 1.580", "N -1.771 -2.383 -0.068", "O 3.115 0.904 0.532", "O 0.187 3.823 -0.772", "P -0.336 2.328 -0.787", "O -0.668 1.881 0.668", "O 0.922 1.514 -1.284", "O -1.526 2.229 -1.664", "O 1.210 1.548 2.354", "O -2.070 -0.381 -2.356", "O 0.338 -1.038 -1.475", "H 0.835 -1.315 2.078", "H -1.915 -2.879 2.567", "H -2.267 -0.587 1.864", "H -2.044 -3.355 -0.222", "H 1.990 1.302 1.790", "H 3.058 -0.060 0.408", "H -2.302 -1.787 -0.709", "H 1.459 2.372 2.801", "H 0.760 0.523 -1.384", "H 0.956 4.002 -0.202", "H 0.104 1.775 1.349", "H -1.975 0.587 -2.187", "H -2.206 -0.471 -3.311", "H -0.589 -0.916 -1.836", "H 2.554 1.259 -0.184"], "the products' complex": ["F -0.568 -2.739 -1.250", "Si 0.926 -2.372 -0.800", "F 1.662 -3.798 -0.775", "N 0.840 -1.669 0.739", "Si 2.056 -0.818 1.584", "N 1.910 0.955 1.145", "O -1.817 -0.931 1.657", "O 0.048 2.512 -3.143", "P -0.120 1.516 -1.895", "O -1.135 0.454 -2.193", "O -0.635 2.510 -0.764", "O 1.281 1.039 -1.574", "O 1.721 -1.502 -1.890", "O -3.097 -0.555 -0.673", "O -0.802 1.561 1.707", "H -0.109 -1.602 1.147", "H 1.865 -0.856 3.042", "H 3.398 -1.214 1.131", "H 2.689 1.537 1.480", "H -2.414 -1.260 2.346", "H -2.358 -0.872 0.823", "H -0.792 2.786 -3.548", "H -0.754 2.117 0.152", "H -1.241 0.672 1.789", "H 1.824 1.079 0.103", "H 1.579 -0.501 -1.852", "H -3.374 -1.367 -1.123", "H -2.373 -0.178 -1.241", "H 1.023 1.348 1.530", "H -1.235 2.146 2.347"], "intermediate 7": ["F 1.091 -0.946 -0.709", "Si -0.493 -0.456 -0.981", "F -2.112 -0.260 -1.416", "N -0.066 1.314 -1.190", "Si 0.329 1.285 -2.862", "N -0.038 -0.481 -2.941", "O -0.869 -2.295 -1.082", "O -0.892 -0.370 0.712", "P -0.340 -0.600 2.138", "O -0.495 -1.989 2.650", "O 1.180 -0.185 2.178", "O -1.133 0.401 3.062", "O 1.545 2.032 0.856", "O 0.034 -3.816 0.757", "O -0.573 2.877 2.418", "H -0.762 1.985 -0.862", "H 1.752 1.497 -3.195", "H -0.552 2.058 -3.762", "H 0.734 -1.105 -3.195", "H -0.462 -2.923 -0.372", "H -1.816 -2.500 -1.146", "H -0.103 -3.216 1.539", "H 1.071 1.796 -0.008", "H -0.836 -0.737 -3.531", "H 1.413 0.674 1.696", "H 2.422 2.373 0.625", "H 0.992 -3.959 0.702", "H 0.250 2.747 1.890", "H -0.962 1.379 2.854", "H -0.310 3.421 3.176"], "saddle 7": ["F 1.190 2.119 2.423", "Si 0.509 1.437 1.022", "F 0.365 2.982 0.362", "N 0.439 -0.252 1.793", "Si -1.157 -0.137 2.426", "N -1.303 1.581 1.901", "O 2.085 1.160 0.267", "O -0.405 0.743 -0.369", "P -0.903 1.067 -1.784", "O -1.558 2.371 -2.036", "O 0.351 0.916 -2.760", "O -1.917 -0.092 -2.154", "O 0.937 -2.192 -0.012", "O -1.402 -2.602 -1.425", "O 2.206 -0.618 -1.377", "H 1.185 -0.440 2.464", "H -2.181 -0.940 1.730", "H -1.283 -0.269 3.893", "H -2.071 1.818 1.267", "H 2.522 1.969 -0.041", "H 2.224 0.231 -0.623", "H 0.683 -1.499 0.697", "H 3.109 -0.899 -1.598", "H 1.037 0.281 -2.447", "H -1.313 -3.201 -2.184", "H 0.100 -2.402 -0.489", "H -2.136 -2.962 -0.901", "H -1.677 -1.022 -1.877", "H 1.674 -1.420 -0.829", "H -1.308 2.271 2.659"], "intermediate 8": ["F 1.301 1.283 -1.782", "Si 1.336 0.027 -0.687", "F 2.785 -0.580 -1.287", "N 2.446 1.159 0.568", "Si 2.452 -0.043 1.880", "N 1.597 -1.234 0.862", "O 0.343 -1.069 -1.558", "O -0.053 0.581 0.221", "P -0.806 1.919 0.463", "O 0.058 3.045 0.896", "O -1.582 2.266 -0.865", "O -1.874 1.582 1.567", "O -1.919 0.216 -2.427", "O -1.602 -2.397 -0.130", "O -3.197 -0.592 1.123", "H 3.363 1.392 0.173", "H 1.627 0.386 3.015", "H 3.812 -0.489 2.210", "H 2.144 -2.059 0.597", "H 0.813 -1.623 -2.198", "H -1.100 -0.302 -2.225", "H -1.154 -2.972 0.509", "H 1.963 2.045 0.775", "H 0.701 -1.573 1.229", "H -1.846 0.461 -3.362", "H -1.761 1.484 -1.491", "H -0.876 -1.960 -0.637", "H -2.610 -1.246 0.655", "H -2.419 0.737 1.387", "H -3.942 -0.442 0.521"], "saddle 8": ["F 2.041 2.275 0.500", "Si 0.615 1.613 1.011", "F 0.310 2.700 2.173", "N -0.222 2.314 -0.525", "Si -1.909 1.802 -0.145", "N -1.269 0.887 1.239", "O 1.317 0.217 1.466", "O -0.371 -0.403 -1.196", "P -0.691 -1.823 -0.813", "O 0.606 -2.730 -0.876", "O -1.412 -1.947 0.509", "O -1.543 -2.564 -1.959", "O 0.126 -1.801 2.697", "O 2.758 -1.375 -0.249", "O 0.952 1.128 -2.863", "H 0.191 1.944 -1.415", "H -2.627 2.988 0.348", "H -2.616 1.061 -1.188", "H 0.826 -0.514 1.945", "H -2.479 -2.303 -1.973", "H 2.368 -0.743 0.401", "H -0.465 -2.032 1.934", "H 1.461 -2.241 -0.642", "H -0.070 3.332 -0.570", "H -1.340 -0.142 1.115", "H 0.754 -2.536 2.771", "H 3.415 -1.884 0.250", "H 0.493 0.365 -2.426", "H 0.451 1.300 -3.674", "H -1.673 1.111 2.155"], "intermediate 9": ["F -2.893 1.990 -1.292", "Si -1.324 2.086 -0.805", "F -1.150 3.643 -1.194", "N 0.540 2.278 0.160", "Si -0.234 2.320 1.756", "N -1.783 1.836 0.969", "O 1.742 0.272 -2.006", "O -1.272 -1.723 -0.947", "P -1.197 -1.582 0.653", "O -1.015 -2.972 1.181", "O -2.356 -0.762 1.165", "O 0.081 -0.655 0.917", "O -0.785 0.886 -1.749", "O 1.138 -4.160 -0.003", "O 2.263 -1.713 -0.186", "H 1.057 3.120 -0.118", "H 0.253 1.371 2.757", "H -0.358 3.711 2.213", "H -2.628 2.360 1.236", "H -1.239 -0.848 -1.397", "H 1.969 0.036 -2.918", "H 1.162 1.480 -0.003", "H 0.941 -1.012 0.554", "H -2.051 0.794 1.110", "H 0.197 0.674 -1.841", "H 1.973 -0.514 -1.456", "H 1.566 -4.765 0.621", "H 0.334 -3.821 0.469", "H 1.972 -2.665 -0.155", "H 3.096 -1.665 0.308"], "saddle 9": ["F -4.090 0.190 -0.678", "Si -2.550 -0.122 -0.280", "F -2.877 -1.619 0.350", "N -1.538 -0.777 -1.636", "Si -1.551 0.639 -2.711", "N -2.035 1.590 -1.283", "O -1.910 0.543 1.071", "O 2.677 -2.161 0.511", "P 1.100 -2.097 0.371", "O 0.785 -1.047 -0.718", "O 0.539 -1.552 1.757", "O 0.555 -3.457 0.128", "O 3.783 -0.016 1.551", "O 1.311 0.961 2.235", "O 0.843 1.683 -0.328", "H -0.399 -0.953 -1.184", "H -0.226 0.977 -3.246", "H -2.630 0.589 -3.709", "H -1.226 2.036 -0.826", "H -1.797 -1.706 -1.987", "H -2.773 2.294 -1.384", "H 3.123 -1.338 0.894", "H 0.996 0.728 -0.518", "H -1.839 -0.046 1.838", "H 4.351 -0.243 2.304", "H 2.994 0.427 1.942", "H 0.958 1.500 2.958", "H 0.780 -0.605 1.977", "H 1.093 1.427 1.388", "H 1.554 2.156 -0.785"]}, "notes_on_the_results": {"doubts": ["Another path's highest level is nearly as low, and its barrier differs by over 10 kJ/mol. Which of the two is taken is uncertain."]}, "run_times": ["search by a learned potential (OrbMol-v2) plus a model of solvation (30 atoms): 869 s on 32 vCPUs (AMD EPYC).", "convergence of saddles, with the descents to their ends, by B3LYP-D4 in C-PCM water, in PySCF, 15 runs (30 atoms): 528 to 1,469 s each on 16 vCPUs (AMD EPYC, Intel Xeon).", "relaxation of the lowest candidates by B3LYP-D4 in C-PCM water, in PySCF, 13 runs (30 atoms): 125 to 662 s each on 16 vCPUs (AMD EPYC, Intel Xeon).", "vibrations by B3LYP-D4 in C-PCM water, in PySCF, 22 runs (30 atoms): 785 to 1,446 s each on 32 vCPUs (AMD EPYC, Intel Xeon).", "def2-TZVPD single points in PySCF, in four functionals in SMD water, and in ωB97M-V also in C-PCM and a vacuum, 25 runs (30 atoms): 690 to 1,409 s each on 8 vCPUs (AMD EPYC, Intel Xeon).", "search by a learned potential (OrbMol-v2) plus a model of solvation, 2 runs (3 to 10 atoms): 10 to 167 s each on 4 vCPUs (AMD EPYC).", "relaxation of the lowest candidates by B3LYP-D4 in C-PCM water, in PySCF, 4 runs (3 to 13 atoms): 16 to 169 s each on 4 vCPUs (AMD EPYC, Intel Xeon).", "vibrations by B3LYP-D4 in C-PCM water, in PySCF, 2 runs (3 to 10 atoms): 7 to 155 s each on 4 vCPUs (AMD EPYC).", "search by a learned potential (OrbMol-v2) plus a model of solvation, 4 runs (13 to 20 atoms): 56 to 636 s each on 16 vCPUs (AMD EPYC, Intel Xeon).", "relaxation of the lowest candidates by B3LYP-D4 in C-PCM water, in PySCF, 2 runs (20 atoms): 146 to 182 s each on 8 vCPUs (AMD EPYC).", "vibrations by B3LYP-D4 in C-PCM water, in PySCF, 4 runs (13 to 20 atoms): 99 to 352 s each on 16 vCPUs (AMD EPYC, Intel Xeon).", "def2-TZVPD single points in PySCF, in four functionals in SMD water, and in ωB97M-V also in C-PCM and a vacuum, 6 runs (3 to 20 atoms): 18 to 464 s each on 4 vCPUs (AMD EPYC, Intel Xeon)."]}